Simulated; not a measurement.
{"series": "Wet etching by HF, with no further water molecules: M(OH)₃–OM(OH)₃", "what_changes": "the element M", "about": "These values are gathered from the members' own records, and the series may have further members that aren't given here. A pair of members is compared in the methods that have both. The methods disagree on it if two put it in opposite orders, each by more than any stated margin, and it's otherwise too close to tell if one is within that margin. Signs are counted likewise. A percentage is null where the mean size is within the margin. Agreement between methods doesn't show that they're right.", "quantities": [{"quantity": "the free-energy barrier at 25 °C, in kJ/mol, as the largest rise from the separate reactants, their complex or an intermediate", "methods_and_checks": ["Each cluster is a free molecule, whose name gives the bond that breaks after a dash, or as atoms 1 and 2 of its SMILES, and one step's rate isn't a film's etch rate. The functionals' values are def2-TZVPD single points by PySCF 2.15.1, in SMD water unless another continuum is named, on B3LYP-D4's structures, which a learned potential proposed, and with B3LYP-D4's vibrations. Any CCSD(T) is Psi4 1.11's DLPNO, with MP2's correction to the basis limit and ωB97M-V's solvation. The separate reactants are the cluster alone, and the etchant with its waters, each at 1 mol/L but for water, which is pure. Every method's barrier is along the path whose top is the lowest found by ωB97M-V, though it may start from a minimum beside that path, and every method's highest free energy is on that same path, which needn't be the lowest by the other methods. These calculations missed their check against measurements. ωB97M-V's barriers are 13 kJ/mol (17%) off on average for molecules in water, and order 49 of 53 clearly different pairs rightly, but its differences are about as far off as the measured ones are large. Against films' etch rates it's 27 kJ/mol (30%) off for Si, Ge and their compounds, and 44 (54%) too low for metals' oxides. It orders only 24 of 35 clear pairs of films rightly, and wrongly makes nitride faster than silica in dilute HF, and Ge slower than Si in H₂O₂.", {"for": ["Sn(OH)₃–OSn(OH)₃", "Ti(OH)₃–OTi(OH)₃", "Zr(OH)₃–OZr(OH)₃", "Hf(OH)₃–OHf(OH)₃"], "about": "A metal starts with at most four neighbours here, fewer than it has in many solids, and so may react far more easily than its film. Its levels include its uptake of water, which is taken to be fast, so they aren't like for like with a nonmetal's. It can take up only the case's own few waters, which it shares with any second metal, so it may still have too few."}], "members": [{"member": "Si(OH)₃–OSi(OH)₃", "note": "Associative.", "ωB97M-V": 93.6, "PBE0-D3(BJ)": 93.9, "r²SCAN-D4": 87.7, "LC-ωPBE-D3(BJ)": 99.5, "CCSD(T)": 102.6, "ωB97M-V in C-PCM": 100.0}, {"member": "Ge(OH)₃–OGe(OH)₃", "note": "Associative.", "ωB97M-V": 73.8, "PBE0-D3(BJ)": 65.8, "r²SCAN-D4": 63.9, "LC-ωPBE-D3(BJ)": 70.7, "ωB97M-V in C-PCM": 74.0}, {"member": "Sn(OH)₃–OSn(OH)₃", "note": "Binding first.", "ωB97M-V": 66.4, "PBE0-D3(BJ)": 59.8, "r²SCAN-D4": 56.9, "LC-ωPBE-D3(BJ)": 64.3, "ωB97M-V in C-PCM": 66.5}, {"member": "Ti(OH)₃–OTi(OH)₃", "note": "Binding first.", "ωB97M-V": 70.4, "PBE0-D3(BJ)": 60.8, "r²SCAN-D4": 63.9, "LC-ωPBE-D3(BJ)": 62.4, "ωB97M-V in C-PCM": 85.8}, {"member": "Zr(OH)₃–OZr(OH)₃", "note": "Binding first.", "ωB97M-V": 64.6, "PBE0-D3(BJ)": 57.8, "r²SCAN-D4": 55.1, "LC-ωPBE-D3(BJ)": 60.5, "ωB97M-V in C-PCM": 78.2}, {"member": "Hf(OH)₃–OHf(OH)₃", "note": "Binding first.", "ωB97M-V": 68.3, "PBE0-D3(BJ)": 60.9, "r²SCAN-D4": 60.3, "LC-ωPBE-D3(BJ)": 64.1, "ωB97M-V in C-PCM": 92.7}], "agreement": {"margin": 4.0, "all methods": {"on_each_member's_sign": {"agree": 6, "disagree": 0}, "on_each_pair's_order": {"agree": 6, "disagree": 3, "too_close_to_tell": 6}}, "PBE0-D3(BJ) against ωB97M-V": {"on_each_member's_sign": {"agree": 6, "disagree": 0}, "on_each_pair's_order": {"agree": 8, "disagree": 0, "too_close_to_tell": 7}, "mean_difference": -6.35, "mean_absolute_difference_as_percent_of_the_mean_size": 8.9, "mean_absolute_difference_in_changes_between_members_as_percent_of_their_mean_size": 32.1}, "r²SCAN-D4 against ωB97M-V": {"on_each_member's_sign": {"agree": 6, "disagree": 0}, "on_each_pair's_order": {"agree": 8, "disagree": 0, "too_close_to_tell": 7}, "mean_difference": -8.22, "mean_absolute_difference_as_percent_of_the_mean_size": 11.3, "mean_absolute_difference_in_changes_between_members_as_percent_of_their_mean_size": 18.0}, "LC-ωPBE-D3(BJ) against ωB97M-V": {"on_each_member's_sign": {"agree": 6, "disagree": 0}, "on_each_pair's_order": {"agree": 8, "disagree": 0, "too_close_to_tell": 7}, "mean_difference": -2.6, "mean_absolute_difference_as_percent_of_the_mean_size": 6.3, "mean_absolute_difference_in_changes_between_members_as_percent_of_their_mean_size": 45.4}, "ωB97M-V in C-PCM against ωB97M-V": {"on_each_member's_sign": {"agree": 6, "disagree": 0}, "on_each_pair's_order": {"agree": 7, "disagree": 2, "too_close_to_tell": 6}, "mean_difference": 10.0, "mean_absolute_difference_as_percent_of_the_mean_size": 13.7, "mean_absolute_difference_in_changes_between_members_as_percent_of_their_mean_size": 103.0}}}, {"quantity": "the path's highest free energy above the separate reactants at 25 °C, in kJ/mol", "methods_and_checks": ["Each cluster is a free molecule, whose name gives the bond that breaks after a dash, or as atoms 1 and 2 of its SMILES, and one step's rate isn't a film's etch rate. The functionals' values are def2-TZVPD single points by PySCF 2.15.1, in SMD water unless another continuum is named, on B3LYP-D4's structures, which a learned potential proposed, and with B3LYP-D4's vibrations. Any CCSD(T) is Psi4 1.11's DLPNO, with MP2's correction to the basis limit and ωB97M-V's solvation. The separate reactants are the cluster alone, and the etchant with its waters, each at 1 mol/L but for water, which is pure. Every method's barrier is along the path whose top is the lowest found by ωB97M-V, though it may start from a minimum beside that path, and every method's highest free energy is on that same path, which needn't be the lowest by the other methods. These calculations missed their check against measurements. ωB97M-V's barriers are 13 kJ/mol (17%) off on average for molecules in water, and order 49 of 53 clearly different pairs rightly, but its differences are about as far off as the measured ones are large. Against films' etch rates it's 27 kJ/mol (30%) off for Si, Ge and their compounds, and 44 (54%) too low for metals' oxides. It orders only 24 of 35 clear pairs of films rightly, and wrongly makes nitride faster than silica in dilute HF, and Ge slower than Si in H₂O₂.", {"for": ["Sn(OH)₃–OSn(OH)₃", "Ti(OH)₃–OTi(OH)₃", "Zr(OH)₃–OZr(OH)₃", "Hf(OH)₃–OHf(OH)₃"], "about": "A metal starts with at most four neighbours here, fewer than it has in many solids, and so may react far more easily than its film. Its levels include its uptake of water, which is taken to be fast, so they aren't like for like with a nonmetal's. It can take up only the case's own few waters, which it shares with any second metal, so it may still have too few."}], "members": [{"member": "Si(OH)₃–OSi(OH)₃", "ωB97M-V": 93.6, "PBE0-D3(BJ)": 93.4, "r²SCAN-D4": 85.1, "LC-ωPBE-D3(BJ)": 99.5, "CCSD(T)": 102.6, "ωB97M-V in C-PCM": 100.0}, {"member": "Ge(OH)₃–OGe(OH)₃", "ωB97M-V": 63.2, "PBE0-D3(BJ)": 59.5, "r²SCAN-D4": 47.1, "LC-ωPBE-D3(BJ)": 64.6, "ωB97M-V in C-PCM": 64.1}, {"member": "Sn(OH)₃–OSn(OH)₃", "ωB97M-V": 13.5, "PBE0-D3(BJ)": 11.3, "r²SCAN-D4": -3.1, "LC-ωPBE-D3(BJ)": 12.0, "ωB97M-V in C-PCM": 11.3}, {"member": "Ti(OH)₃–OTi(OH)₃", "ωB97M-V": 23.9, "PBE0-D3(BJ)": 18.6, "r²SCAN-D4": 12.4, "LC-ωPBE-D3(BJ)": 17.6, "ωB97M-V in C-PCM": 38.7}, {"member": "Zr(OH)₃–OZr(OH)₃", "ωB97M-V": -10.9, "PBE0-D3(BJ)": -13.0, "r²SCAN-D4": -17.7, "LC-ωPBE-D3(BJ)": -12.4, "ωB97M-V in C-PCM": -5.6}, {"member": "Hf(OH)₃–OHf(OH)₃", "ωB97M-V": -9.5, "PBE0-D3(BJ)": -12.6, "r²SCAN-D4": -16.7, "LC-ωPBE-D3(BJ)": -10.7, "ωB97M-V in C-PCM": -4.1}], "agreement": {"margin": 4.0, "all methods": {"on_each_member's_sign": {"agree": 5, "disagree": 0, "too_close_to_tell": 1}, "on_each_pair's_order": {"agree": 14, "disagree": 0, "too_close_to_tell": 1}}, "PBE0-D3(BJ) against ωB97M-V": {"on_each_member's_sign": {"agree": 6, "disagree": 0}, "on_each_pair's_order": {"agree": 14, "disagree": 0, "too_close_to_tell": 1}, "mean_difference": -2.77, "mean_absolute_difference_as_percent_of_the_mean_size": 7.7, "mean_absolute_difference_in_changes_between_members_as_percent_of_their_mean_size": 4.2}, "r²SCAN-D4 against ωB97M-V": {"on_each_member's_sign": {"agree": 5, "disagree": 0, "too_close_to_tell": 1}, "on_each_pair's_order": {"agree": 14, "disagree": 0, "too_close_to_tell": 1}, "mean_difference": -11.1, "mean_absolute_difference_as_percent_of_the_mean_size": 31.1, "mean_absolute_difference_in_changes_between_members_as_percent_of_their_mean_size": 10.5}, "LC-ωPBE-D3(BJ) against ωB97M-V": {"on_each_member's_sign": {"agree": 6, "disagree": 0}, "on_each_pair's_order": {"agree": 14, "disagree": 0, "too_close_to_tell": 1}, "mean_difference": -0.533, "mean_absolute_difference_as_percent_of_the_mean_size": 8.3, "mean_absolute_difference_in_changes_between_members_as_percent_of_their_mean_size": 9.3}, "ωB97M-V in C-PCM against ωB97M-V": {"on_each_member's_sign": {"agree": 6, "disagree": 0}, "on_each_pair's_order": {"agree": 14, "disagree": 0, "too_close_to_tell": 1}, "mean_difference": 5.1, "mean_absolute_difference_as_percent_of_the_mean_size": 16.3, "mean_absolute_difference_in_changes_between_members_as_percent_of_their_mean_size": 13.5}}}, {"quantity": "the free energy of the whole reaction with the neutral reagent, between separate molecules with no explicit water at 25 °C, in kJ/mol", "methods_and_checks": ["Each cluster is a free molecule, whose name gives the bond that breaks after a dash, or as atoms 1 and 2 of its SMILES, and one step's rate isn't a film's etch rate. The functionals' values are def2-TZVPD single points by PySCF 2.15.1, in SMD water unless another continuum is named, on B3LYP-D4's structures, which a learned potential proposed, and with B3LYP-D4's vibrations. Any CCSD(T) is Psi4 1.11's DLPNO, with MP2's correction to the basis limit and ωB97M-V's solvation. The separate reactants are the cluster alone, and the etchant with its waters, each at 1 mol/L but for water, which is pure.", "Against eight measured equilibria, ωB97M-V's net reactions are 28 kJ/mol (109%) too favourable for the four in which HF replaces a borate's OH, and 6 (47%) off on average for the rest.", "Against the NBS tables (Wagman et al., J. Phys. Chem. Ref. Data 11, Suppl. 2, 1982), ωB97M-V in SMD hydrates a lone HF 14 kJ/mol (43%) too weakly, and a water 4 kJ/mol (16%) too strongly, which by itself makes the side with HF too high."], "members": [{"member": "Si(OH)₃–OSi(OH)₃", "ωB97M-V": -34.1, "PBE0-D3(BJ)": -32.7, "r²SCAN-D4": -37.0, "LC-ωPBE-D3(BJ)": -31.2, "CCSD(T)": -33.4, "ωB97M-V in C-PCM": -30.8}, {"member": "Ge(OH)₃–OGe(OH)₃", "ωB97M-V": -29.3, "PBE0-D3(BJ)": -27.7, "r²SCAN-D4": -31.4, "LC-ωPBE-D3(BJ)": -28.6, "CCSD(T)": -25.0, "ωB97M-V in C-PCM": -22.6}, {"member": "Sn(OH)₃–OSn(OH)₃", "ωB97M-V": -36.4, "PBE0-D3(BJ)": -34.4, "r²SCAN-D4": -37.4, "LC-ωPBE-D3(BJ)": -36.9, "CCSD(T)": -28.8, "ωB97M-V in C-PCM": -29.8}, {"member": "Ti(OH)₃–OTi(OH)₃", "ωB97M-V": -37.7, "PBE0-D3(BJ)": -33.2, "r²SCAN-D4": -36.6, "LC-ωPBE-D3(BJ)": -39.4, "CCSD(T)": -19.1, "ωB97M-V in C-PCM": -35.1}, {"member": "Zr(OH)₃–OZr(OH)₃", "ωB97M-V": -51.7, "PBE0-D3(BJ)": -47.3, "r²SCAN-D4": -50.2, "LC-ωPBE-D3(BJ)": -54.2, "CCSD(T)": -39.8, "ωB97M-V in C-PCM": -50.4}, {"member": "Hf(OH)₃–OHf(OH)₃", "ωB97M-V": -49.7, "PBE0-D3(BJ)": -47.3, "r²SCAN-D4": -50.1, "LC-ωPBE-D3(BJ)": -52.9, "CCSD(T)": -40.8, "ωB97M-V in C-PCM": -46.7}], "agreement": {"margin": 4.0, "all methods": {"on_each_member's_sign": {"agree": 6, "disagree": 0}, "on_each_pair's_order": {"agree": 8, "disagree": 4, "too_close_to_tell": 3}}, "PBE0-D3(BJ) against ωB97M-V": {"on_each_member's_sign": {"agree": 6, "disagree": 0}, "on_each_pair's_order": {"agree": 11, "disagree": 0, "too_close_to_tell": 4}, "mean_difference": 2.72, "mean_absolute_difference_as_percent_of_the_mean_size": 6.8, "mean_absolute_difference_in_changes_between_members_as_percent_of_their_mean_size": 15.2}, "r²SCAN-D4 against ωB97M-V": {"on_each_member's_sign": {"agree": 6, "disagree": 0}, "on_each_pair's_order": {"agree": 11, "disagree": 0, "too_close_to_tell": 4}, "mean_difference": -0.633, "mean_absolute_difference_as_percent_of_the_mean_size": 3.8, "mean_absolute_difference_in_changes_between_members_as_percent_of_their_mean_size": 20.1}, "LC-ωPBE-D3(BJ) against ωB97M-V": {"on_each_member's_sign": {"agree": 6, "disagree": 0}, "on_each_pair's_order": {"agree": 10, "disagree": 0, "too_close_to_tell": 5}, "mean_difference": -0.717, "mean_absolute_difference_as_percent_of_the_mean_size": 4.8, "mean_absolute_difference_in_changes_between_members_as_percent_of_their_mean_size": 25.8}, "CCSD(T) against ωB97M-V": {"on_each_member's_sign": {"agree": 6, "disagree": 0}, "on_each_pair's_order": {"agree": 9, "disagree": 1, "too_close_to_tell": 5}, "mean_difference": 8.67, "mean_absolute_difference_as_percent_of_the_mean_size": 21.8, "mean_absolute_difference_in_changes_between_members_as_percent_of_their_mean_size": 71.0}, "ωB97M-V in C-PCM against ωB97M-V": {"on_each_member's_sign": {"agree": 6, "disagree": 0}, "on_each_pair's_order": {"agree": 11, "disagree": 0, "too_close_to_tell": 4}, "mean_difference": 3.92, "mean_absolute_difference_as_percent_of_the_mean_size": 9.8, "mean_absolute_difference_in_changes_between_members_as_percent_of_their_mean_size": 24.5}}}]}